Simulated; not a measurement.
{"formula": "TlNi3O6", "space_group": "C2/m", "property": "Bader charges", "method": {"name": "r²SCAN+U (U = 2.4 eV on Ni), with Bader's analysis of the density", "program": "our DFT code", "known_error": "In our tests on over 100 crystals, our DFT code's and VASP's mean charges of an element differed by 0.01 e in the median, and by about 0.3 e at most, in perchlorates, where our DFT code's match a calculation with all the electrons."}, "notes": ["A Bader charge is not an oxidation state: in a salt it's usually smaller, and in an alloy it also counts how the atoms share the space.", "Our own script averages the atoms' charges, and gives any maximum of the density on a bond between two like atoms of a non-metal or metalloid to those atoms.", "The values leave out spin–orbit coupling.", "The remaining notes are on the crystal's structure and ground state.", "In our tests on oxides, the gap in r²SCAN with a U missed measured ones by 0.5 eV on average, and was about as often too wide as too narrow.", "r²SCAN+U can choose the wrong magnetic order, or give one to a crystal that really has none."], "caution": "The crystal's structure or ground state is in some doubt; see the notes after the results.", "structure": {"cell": {"a": 4.965, "b": 8.728, "c": 5.62, "beta": 104.97}, "sites": [["Tl", "2a", 0, 0, 0], ["Ni", "2d", 0, 0.5, 0.5], ["Ni", "4h", 0, 0.1641, 0.5], ["O", "4i", 0.2072, 0, 0.708], ["O", "8j", 0.2298, 0.3429, 0.676]], "relaxed_in": "r²SCAN+U (U = 2.4 eV on Ni)", "starting_structure": "a calculated one, made by putting other elements into a structure from the Materials Project or the Crystallography Open Database and relaxing it with the learned potential PET-OMat"}, "values": {"mean_charges_e": {"Tl": 1.63, "Ni": 1.45, "O": -1.0}, "mean_basin_volumes_Å3": {"Tl": 18.5, "Ni": 7.5, "O": 12.7}}, "ground_state": {"method": "r²SCAN+U", "program": "our DFT code", "energy_above_hull_meV_per_atom": 79, "magnetic_order": "ferromagnetic", "kind_of_order_is_decided_in_this_method": false}, "notes_on_the_results": {"notes": ["The remaining notes are on the crystal's structure and ground state.", "The magnetic order is undecided, since the lowest states are too close to rank with confidence.", "The gap depends on the order: in r²SCAN+U and on the same k-points, another state, with opposed spins and no net moment, has a gap that is 0.20 eV wider."]}, "run_times": {"this_property": ["Our DFT code, r²SCAN+U single point with Bader charges (10 atoms, 360 k-points, spin-polarised): 27 s on 16 vCPUs (Intel Xeon)."]}}